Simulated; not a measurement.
{"formula": "Gd3CuGeS7", "space_group": "P6_3", "property": "infrared spectrum", "method": {"name": "r²SCAN, from the harmonic vibrations at Γ and the Born charges, with those charges from Berry phases, and with the electronic permittivity in HSE06", "program": "dft", "known_error": "In our tests of r²SCAN on 200 measured infrared and Raman lines of 41 crystals, half of the frequencies were within 1.6% and nine in ten within 7%, soft ones worst, but no intensity was compared with a measurement; none of those tests was on a magnet."}, "notes": ["In our tests HSE06's electronic permittivity was 5% below the measured one in MnO, and 7 to 25% below PBEsol+U's in four oxides.", "By symmetry, the optical modes are 12E2, seen in Raman spectra alone; 11A + 11E1, seen in both Raman and infrared spectra; and 12B, seen in neither.", "Only a few kinds of bond are examined in naming a mode's motion, so it may also stretch others.", "The magnetic order has less symmetry than the atoms, and the modes are averaged over its domains, so any splitting that it causes is left out.", "The lines are at their harmonic, transverse frequencies. Stability away from Γ wasn't calculated. Intensities are areas, averaged over directions and for a mole of the formula as it's written. A relative one has the largest as 100, and is null where symmetry forbids the line. Brackets give the direction of the field that is absorbed. Only the main shares of the kinetic energy are given.", "The remaining notes are on the crystal's structure and ground state.", "The gap in r²SCAN is typically 20 to 30% too narrow, by our tests.", "r²SCAN can choose the wrong magnetic order, or give one to a crystal that really has none."], "caution": "The crystal's structure or ground state is in some doubt; see the notes after the results.", "values": {"infrared_active_lines": 22, "strongest_line_cm-1": 241, "its_intensity_km_per_mol": 1726, "total_intensity_km_per_mol": 4572, "highest_polar_longitudinal_frequency_cm-1": 440, "lines": [{"frequency_cm-1": 48, "symmetry": "A (∥ c)", "relative_intensity": 0, "raman_active": true, "kinetic_energy": "Gd 80%"}, {"frequency_cm-1": 70, "symmetry": "A (∥ c)", "relative_intensity": 3, "raman_active": true, "kinetic_energy": "Cu 75%, Gd 18%"}, {"frequency_cm-1": 76, "symmetry": "E1 (⊥ c)", "relative_intensity": 0, "raman_active": true, "kinetic_energy": "Gd 92%"}, {"frequency_cm-1": 77, "symmetry": "E2", "relative_intensity": null, "raman_active": true, "kinetic_energy": "Gd 90%"}, {"frequency_cm-1": 83, "symmetry": "B", "relative_intensity": null, "raman_active": false, "kinetic_energy": "Gd 78%"}, {"frequency_cm-1": 84, "symmetry": "E2", "relative_intensity": null, "raman_active": true, "kinetic_energy": "Gd 79%"}, {"frequency_cm-1": 85, "symmetry": "B", "relative_intensity": null, "raman_active": false, "kinetic_energy": "Gd 88%"}, {"frequency_cm-1": 89, "symmetry": "B", "relative_intensity": null, "raman_active": false, "kinetic_energy": "Cu 92%"}, {"frequency_cm-1": 102, "symmetry": "E2", "relative_intensity": null, "raman_active": true, "kinetic_energy": "Gd 81%"}, {"frequency_cm-1": 102, "symmetry": "E1 (⊥ c)", "relative_intensity": 2, "raman_active": true, "kinetic_energy": "Gd 73%"}, {"frequency_cm-1": 113, "symmetry": "E2", "relative_intensity": null, "raman_active": true, "kinetic_energy": "Cu 40%, S 30%, Gd 18%"}, {"frequency_cm-1": 113, "symmetry": "E1 (⊥ c)", "relative_intensity": 5, "raman_active": true, "kinetic_energy": "Ge 38%, S 31%, Gd 21%"}, {"frequency_cm-1": 127, "symmetry": "B", "relative_intensity": null, "raman_active": false, "kinetic_energy": "Gd 96%"}, {"frequency_cm-1": 128, "symmetry": "E2", "relative_intensity": null, "raman_active": true, "kinetic_energy": "Ge 31%, S 28%, Cu 24%"}, {"frequency_cm-1": 128, "symmetry": "E1 (⊥ c)", "relative_intensity": 18, "raman_active": true, "kinetic_energy": "Cu 39%, Gd 35%, S 25%"}, {"frequency_cm-1": 129, "symmetry": "A (∥ c)", "relative_intensity": 5, "raman_active": true, "kinetic_energy": "S 40%, Ge 34%, Gd 26%"}, {"frequency_cm-1": 147, "symmetry": "A (∥ c)", "relative_intensity": 6, "raman_active": true, "kinetic_energy": "Gd 78%, S 18%"}, {"frequency_cm-1": 152, "symmetry": "B", "relative_intensity": null, "raman_active": false, "kinetic_energy": "Ge 40%, S 35%, Gd 25%"}, {"frequency_cm-1": 168, "symmetry": "A (∥ c)", "relative_intensity": 33, "raman_active": true, "kinetic_energy": "S 63%, Gd 27%"}, {"frequency_cm-1": 169, "symmetry": "E1 (⊥ c)", "relative_intensity": 5, "raman_active": true, "kinetic_energy": "S 88%"}, {"frequency_cm-1": 182, "symmetry": "E2", "relative_intensity": null, "raman_active": true, "kinetic_energy": "S 96%"}, {"frequency_cm-1": 194, "symmetry": "E1 (⊥ c)", "relative_intensity": 4, "raman_active": true, "kinetic_energy": "S 94%"}, {"frequency_cm-1": 197, "symmetry": "B", "relative_intensity": null, "raman_active": false, "kinetic_energy": "S 95%"}, {"frequency_cm-1": 207, "symmetry": "A (∥ c)", "relative_intensity": 0, "raman_active": true, "kinetic_energy": "S 86%"}, {"frequency_cm-1": 210, "symmetry": "E2", "relative_intensity": null, "raman_active": true, "kinetic_energy": "S 94%"}, {"frequency_cm-1": 215, "symmetry": "E1 (⊥ c)", "relative_intensity": 17, "raman_active": true, "kinetic_energy": "S 91%"}, {"frequency_cm-1": 217, "symmetry": "E2", "relative_intensity": null, "raman_active": true, "kinetic_energy": "S 97%"}, {"frequency_cm-1": 234, "symmetry": "A (∥ c)", "relative_intensity": 8, "raman_active": true, "kinetic_energy": "S 88%"}, {"frequency_cm-1": 237, "symmetry": "B", "relative_intensity": null, "raman_active": false, "kinetic_energy": "S 97%"}, {"frequency_cm-1": 241, "symmetry": "E1 (⊥ c)", "relative_intensity": 100, "raman_active": true, "kinetic_energy": "S 85%"}, {"frequency_cm-1": 254, "symmetry": "B", "relative_intensity": null, "raman_active": false, "kinetic_energy": "S 93%"}, {"frequency_cm-1": 254, "symmetry": "E2", "relative_intensity": null, "raman_active": true, "kinetic_energy": "S 92%"}, {"frequency_cm-1": 255, "symmetry": "A (∥ c)", "relative_intensity": 10, "raman_active": true, "kinetic_energy": "S 87%"}, {"frequency_cm-1": 278, "symmetry": "B", "relative_intensity": null, "raman_active": false, "kinetic_energy": "S 91%"}, {"frequency_cm-1": 280, "symmetry": "E2", "relative_intensity": null, "raman_active": true, "kinetic_energy": "S 92%"}, {"frequency_cm-1": 295, "symmetry": "E1 (⊥ c)", "relative_intensity": 3, "raman_active": true, "kinetic_energy": "S 98%"}, {"frequency_cm-1": 304, "symmetry": "B", "relative_intensity": null, "raman_active": false, "kinetic_energy": "S 100%", "motion": "stretches Cu–S"}, {"frequency_cm-1": 315, "symmetry": "A (∥ c)", "relative_intensity": 2, "raman_active": true, "kinetic_energy": "S 99%", "motion": "stretches Cu–S"}, {"frequency_cm-1": 325, "symmetry": "E2", "relative_intensity": null, "raman_active": true, "kinetic_energy": "S 76%, Cu 23%", "motion": "stretches Cu–S"}, {"frequency_cm-1": 327, "symmetry": "E1 (⊥ c)", "relative_intensity": 0, "raman_active": true, "kinetic_energy": "S 74%, Cu 24%", "motion": "stretches Cu–S"}, {"frequency_cm-1": 368, "symmetry": "B", "relative_intensity": null, "raman_active": false, "kinetic_energy": "S 99%", "motion": "stretches Ge–S"}, {"frequency_cm-1": 368, "symmetry": "A (∥ c)", "relative_intensity": 0, "raman_active": true, "kinetic_energy": "S 100%", "motion": "stretches Ge–S"}, {"frequency_cm-1": 381, "symmetry": "E1 (⊥ c)", "relative_intensity": 25, "raman_active": true, "kinetic_energy": "S 72%, Ge 28%", "motion": "stretches Ge–S"}, {"frequency_cm-1": 393, "symmetry": "E2", "relative_intensity": null, "raman_active": true, "kinetic_energy": "S 70%, Ge 29%", "motion": "stretches Ge–S"}, {"frequency_cm-1": 428, "symmetry": "A (∥ c)", "relative_intensity": 15, "raman_active": true, "kinetic_energy": "S 72%, Ge 28%", "motion": "stretches Ge–S"}, {"frequency_cm-1": 428, "symmetry": "B", "relative_intensity": null, "raman_active": false, "kinetic_energy": "S 71%, Ge 29%", "motion": "stretches Ge–S"}]}, "structure": {"cell": {"a": 9.96, "c": 5.824}, "sites": [["Gd", "6c", 0.1315, 0.3573, 0], ["Cu", "2a", 0, 0, 0.0496], ["Ge", "2b", "1/3", "2/3", 0.417], ["S", "2b", "1/3", "2/3", 0.7921], ["S", "6c", 0.0961, 0.2555, 0.533], ["S", "6c", 0.1008, 0.58, 0.2601]], "relaxed_in": "r²SCAN", "starting_structure": "a calculated one from the Materials Project"}, "ground_state": {"method": "r²SCAN", "program": "dft", "energy_above_hull_meV_per_atom": 0, "magnetic_order": "ferrimagnetic", "kind_of_order_is_decided_in_this_method": false}, "notes_on_the_results": {"notes": ["The Born charges, as means over directions and each element's atoms, are 4.08 for Gd, 0.25 for Cu, 2.94 for Ge and −2.20 for S. A line's dipole needn't follow from the mean Born charges, since their principal values run from 3.26 to 5.05 for Gd and from −2.88 to −1.49 for S.", "The remaining notes are on the crystal's structure and ground state.", "The magnetic order is undecided, since the lowest states are too close to rank with confidence."]}, "run_times": {"this_property": ["r²SCAN finite-difference Γ-point phonons with their ground state (24 atoms, 45 k-points, spin-polarised): 55 min on 16 vCPUs (Intel Xeon).", "r²SCAN single point with Berry-phase polarisation, 73 runs (24 atoms, 45 k-points, spin-polarised): 28 s to 1.9 min each on 16 vCPUs, summing to 81 min.", "HSE06 single point (24 atoms, 12 k-points, spin-polarised): 2.2 min on 16 vCPUs (Intel Xeon).", "HSE06 DFPT permittivity and Born charges with their ground state (24 atoms, 12 k-points, further k-points of its own for the field's response, spin-polarised): 37 min on 32 vCPUs (Intel Xeon).", "Together these used 57 vCPU-hours."]}}